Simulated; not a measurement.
{"material": "monolayer GaSe on Td-WTe₂", "family": "contacts to monolayer semiconductors", "design": {"channel": "GaSe", "contact": "Td-WTe2", "face": null}, "system": "monolayer GaSe on Td-WTe₂", "channel": "GaSe", "contact": "Td-WTe₂", "contact_structure": "Td, of 1T′ sheets", "contact_face": "(001)", "method": "One unstrained sheet on a slab of the contact, relaxed in r²SCAN+rVV10 by our DFT code, with 0.1 eV of Gaussian smearing, from a structure that the learned potential PET-MAD had chosen and relaxed. The free sheet's HSE06 band edges, with spin–orbit shifts from r²SCAN in VASP, are placed by the electrostatic potential at the sheet's innermost atoms. The values are the cells' weighted mean.", "check_against_measurements": {"summary": "Against published spectra of 18 monolayers on clean conductors (such as those of Bruix et al.), hole barriers were 0.20 eV off (root mean square, and 0.64 at worst), and the change from one channel to another 0.13 eV off, while three monolayer transistors' electron barriers (Xing et al. and Liu et al.) were 0.16 to 0.63 eV under the calculated ones. The change from one contact to another is much less sure: in those spectra it was 0.23 eV off, no better than predicting no change (0.20), and in devices, mostly of thicker flakes that were calculated as one sheet, it was 0.34 eV off against 0.42, a gain that rests on one laboratory's series, with only 5 of 14 large calculated changes measured at half their size or more. One more measured contact gave no result, as its relaxation didn't settle. A later comparison, with one spectrum each of MoSSe, WSSe, PtTe₂, phosphorene, arsenene and PbI₂ (such as that of Sakano et al.), was worse: their hole barriers were 0.38 eV off (0.73 for phosphorene), and a change of channel 0.41 eV, against 0.73 for predicting none. Beyond those, only the dichalcogenides of Mo and W, PtSe₂, InSe and GaSe were compared. The other properties, the metallic compounds and most of the other contacts weren't.", "properties": {"electron barrier": {"bar": "missed, with an error of 0.23 eV in a change of contact in spectra, against 0.20 for predicting no change, though it met the bar in devices and, over all the spectra, for a change of channel", "least_change_taken_as_resolved": "0.45 eV"}, "hole barrier": {"bar": "missed, with an error of 0.23 eV in a change of contact in spectra, against 0.20 for predicting no change, though it met the bar in devices and, over all the spectra, for a change of channel", "least_change_taken_as_resolved": "0.45 eV"}}, "failed": {"a barrier's change between two contacts, against spectra": "an error in a change of 0.23 eV, against a bar of 0.40 and 0.20 for predicting no change, though it beat that against devices"}}, "limits": "This is an ideal, clean and static contact to an undoped sheet, unlike a metal that is evaporated straight onto one. The free sheet's edges are moved rigidly, which leaves out the contact's screening of the gap and the mixing of their states. Barriers read from transistors can be far lower. Only Fe, Co and Ni have spin, and no charge density wave is looked for. The sheet can shift one thin slab's work function by up to about 0.3 eV.", "definitions": "The electron barrier is the sheet's conduction edge less the Fermi level, and the hole barrier the Fermi level less its valence edge. The spacing is between the two facing planes of atoms. The work of separation parts the two without letting either relax.", "free_sheet": {"lattice_A": [3.75, 3.75], "ionisation_energy_eV": 6.312, "electron_affinity_eV": 3.324}, "values": {"electron_barrier_eV": 1.11, "hole_barrier_eV": 1.878, "work_function_of_slab_underside_eV": 4.43, "vacuum_level_change_on_adding_sheet_eV": 0.012, "rigid_work_of_separation_J_per_m2": 0.228, "spacing_between_outer_planes_A": 3.548}, "cells": [{"contact_thickness": "2 layers", "contact_strains": [0.0072, -0.0363], "area_A2": 170.52, "weight": 1, "values": {"electron_barrier_eV": 1.11, "hole_barrier_eV": 1.878, "work_function_of_slab_underside_eV": 4.43, "vacuum_level_change_on_adding_sheet_eV": 0.012, "rigid_work_of_separation_J_per_m2": 0.228, "spacing_between_outer_planes_A": 3.548}, "largest_force_eV_per_A": 0.026, "structure_from_learned_potential": {"cell_A": [[-11.251, -6.496, 0.0], [3.75, -12.991, 0.0], [0.0, 0.0, 34.166]], "symbols": ["Ga", "Ga", "Se", "Se", "Ga", "Ga", "Se", "Se", "Ga", "Ga", "Se", "Se", "Ga", "Ga", "Se", "Se", "Ga", "Ga", "Se", "Se", "Ga", "Ga", "Se", "Se", "Ga", "Ga", "Se", "Se", "Ga", "Ga", "Se", "Se", "Ga", "Ga", "Se", "Se", "Ga", "Ga", "Se", "Se", "Ga", "Ga", "Se", "Se", "Ga", "Ga", "Se", "Se", "Ga", "Ga", "Se", "Se", "Ga", "Ga", "Se", "Se", "Te", "Te", "Te", "Te", "Te", "Te", "Te", "Te", "Te", "Te", "Te", "Te", "Te", "Te", "Te", "Te", "W", "W", "W", "W", "W", "W", "W", "W", "W", "W", "W", "W", "W", "W", "W", "W", "Te", "Te", "Te", "Te", "Te", "Te", "Te", "Te", "Te", "Te", "Te", "Te", "Te", "Te", "Te", "Te", "Te", "Te", "Te", "Te", "Te", "Te", "Te", "Te", "Te", "Te", "Te", "Te", "Te", "Te", "Te", "Te", "W", "W", "W", "W", "W", "W", "W", "W", "W", "W", "W", "W", "W", "W", "W", "W", "Te", "Te", "Te", "Te", "Te", "Te", "Te", "Te", "Te", "Te", "Te", "Te", "Te", "Te", "Te", "Te"], "positions_A": [[-8.255, -31.918, 25.974], [-8.249, -31.915, 23.527], [-8.274, -29.753, 27.147], [-8.257, -29.759, 22.346], [-10.135, -28.668, 25.953], [-10.135, -28.667, 23.506], [-10.139, -26.507, 27.135], [-10.129, -26.492, 22.35], [-12.01, -25.423, 25.962], [-12.01, -25.42, 23.519], [-12.012, -23.257, 27.133], [-12.006, -23.233, 22.391], [-6.395, -28.674, 25.99], [-6.403, -28.683, 23.551], [-6.384, -26.499, 27.14], [-6.398, -26.522, 22.385], [-8.264, -25.417, 25.978], [-8.267, -25.414, 23.534], [-8.259, -23.256, 27.155], [-8.263, -23.258, 22.352], [-10.129, -22.169, 25.982], [-10.121, -22.161, 23.538], [-10.144, -20.01, 27.166], [-10.13, -20.012, 22.346], [-2.629, -28.666, 25.979], [-2.624, -28.666, 23.535], [-2.636, -26.5, 27.145], [-2.648, -26.513, 22.34], [-4.508, -25.42, 25.967], [-4.511, -25.429, 23.522], [-4.502, -23.256, 27.138], [-4.51, -23.266, 22.346], [-6.385, -22.184, 25.974], [-6.382, -22.199, 23.531], [-6.376, -20.015, 27.142], [-6.37, -20.021, 22.398], [-8.267, -18.941, 25.993], [-8.265, -18.958, 23.555], [-8.258, -16.762, 27.142], [-8.261, -16.785, 22.424], [-0.772, -25.419, 25.961], [-0.783, -25.412, 23.516], [-0.762, -23.25, 27.121], [-0.769, -23.248, 22.344], [-2.639, -22.17, 25.956], [-2.642, -22.164, 23.508], [-2.63, -20.011, 27.134], [-2.63, -19.996, 22.34], [-4.505, -18.922, 25.973], [-4.494, -18.913, 23.528], [-4.51, -16.763, 27.155], [-4.511, -16.754, 22.344], [-2.644, -15.679, 25.976], [-2.651, -15.674, 23.536], [-2.642, -13.506, 27.13], [-2.644, -13.5, 22.384], [0.274, 0.06, 18.842], [-4.872, -4.843, 18.847], [1.231, -3.191, 18.862], [-3.932, -8.083, 18.868], [2.201, -6.435, 18.848], [-2.972, -11.334, 18.871], [3.122, -9.678, 18.826], [-2.035, -14.589, 18.849], [-4.642, -17.019, 18.235], [-2.298, -2.395, 18.267], [-7.462, -7.264, 18.261], [-1.352, -5.643, 18.279], [-6.51, -10.513, 18.276], [-0.41, -8.882, 18.273], [-5.565, -13.772, 18.257], [0.522, -12.129, 18.261], [-7.039, -17.63, 16.828], [-4.689, -3.028, 16.843], [-9.855, -7.882, 16.85], [-3.751, -6.275, 16.855], [-8.908, -11.12, 16.852], [-2.812, -9.512, 16.867], [-7.967, -14.37, 16.831], [-1.875, -12.759, 16.855], [2.494, -13.335, 16.644], [-6.404, -5.226, 16.64], [-0.312, -3.594, 16.662], [-5.468, -8.464, 16.661], [0.634, -6.837, 16.662], [-4.522, -11.711, 16.666], [1.565, -10.083, 16.644], [-3.585, -14.965, 16.645], [-8.805, -5.846, 15.236], [-2.702, -4.227, 15.254], [-7.864, -9.08, 15.252], [-1.764, -7.469, 15.262], [-6.919, -12.319, 15.25], [-0.836, -10.711, 15.256], [-5.986, -15.58, 15.234], [0.101, -13.964, 15.248], [2.657, -11.527, 14.638], [-2.486, -16.404, 14.642], [-0.148, -1.789, 14.652], [-5.291, -6.662, 14.65], [0.793, -5.028, 14.659], [-4.356, -9.901, 14.666], [1.724, -8.271, 14.646], [-3.423, -13.146, 14.657], [-6.09, -17.362, 11.206], [-3.746, -2.747, 11.206], [-8.903, -7.619, 11.206], [-2.808, -5.995, 11.206], [-7.965, -10.866, 11.206], [-1.871, -9.243, 11.206], [-7.027, -14.114, 11.206], [-0.933, -12.49, 11.206], [2.617, -13.293, 10.608], [-6.29, -5.174, 10.608], [-0.196, -3.55, 10.608], [-5.352, -8.422, 10.608], [0.742, -6.798, 10.608], [-4.415, -11.669, 10.608], [1.679, -10.045, 10.608], [-3.477, -14.917, 10.608], [-9.97, -6.154, 9.195], [-3.876, -4.53, 9.195], [-9.033, -9.402, 9.195], [-2.939, -7.778, 9.195], [-8.095, -12.65, 9.195], [-2.001, -11.026, 9.195], [-7.158, -15.898, 9.195], [-1.064, -14.274, 9.195], [-4.524, -16.945, 9.007], [-2.18, -2.33, 9.007], [-7.337, -7.201, 9.007], [-1.242, -5.578, 9.007], [-6.399, -10.449, 9.007], [-0.305, -8.825, 9.007], [-5.462, -13.697, 9.007], [0.633, -12.073, 9.007], [3.046, -11.43, 7.591], [-2.111, -16.302, 7.591], [0.233, -1.687, 7.591], [-4.924, -6.558, 7.591], [1.171, -4.934, 7.591], [-3.986, -9.806, 7.591], [2.108, -8.182, 7.591], [-3.048, -13.054, 7.591], [-8.4, -5.736, 7.0], [-2.306, -4.112, 7.0], [-7.462, -8.984, 7.0], [-1.368, -7.36, 7.0], [-6.525, -12.232, 7.0], [-0.43, -10.608, 7.0], [-5.587, -15.479, 7.0], [0.507, -13.855, 7.0]]}, "structure_after_dft": {"cell_A": [[-11.251, -6.496, 0.0], [3.75, -12.991, 0.0], [0.0, 0.0, 34.166]], "symbols": ["Ga", "Ga", "Se", "Se", "Ga", "Ga", "Se", "Se", "Ga", "Ga", "Se", "Se", "Ga", "Ga", "Se", "Se", "Ga", "Ga", "Se", "Se", "Ga", "Ga", "Se", "Se", "Ga", "Ga", "Se", "Se", "Ga", "Ga", "Se", "Se", "Ga", "Ga", "Se", "Se", "Ga", "Ga", "Se", "Se", "Ga", "Ga", "Se", "Se", "Ga", "Ga", "Se", "Se", "Ga", "Ga", "Se", "Se", "Ga", "Ga", "Se", "Se", "Te", "Te", "Te", "Te", "Te", "Te", "Te", "Te", "Te", "Te", "Te", "Te", "Te", "Te", "Te", "Te", "W", "W", "W", "W", "W", "W", "W", "W", "W", "W", "W", "W", "W", "W", "W", "W", "Te", "Te", "Te", "Te", "Te", "Te", "Te", "Te", "Te", "Te", "Te", "Te", "Te", "Te", "Te", "Te", "Te", "Te", "Te", "Te", "Te", "Te", "Te", "Te", "Te", "Te", "Te", "Te", "Te", "Te", "Te", "Te", "W", "W", "W", "W", "W", "W", "W", "W", "W", "W", "W", "W", "W", "W", "W", "W", "Te", "Te", "Te", "Te", "Te", "Te", "Te", "Te", "Te", "Te", "Te", "Te", "Te", "Te", "Te", "Te"], "positions_A": [[-8.252, -31.914, 25.863], [-8.245, -31.91, 23.428], [-8.275, -29.755, 27.035], [-8.258, -29.757, 22.243], [-10.134, -28.671, 25.846], [-10.133, -28.671, 23.409], [-10.14, -26.51, 27.016], [-10.13, -26.493, 22.262], [-12.013, -25.425, 25.856], [-12.014, -25.424, 23.423], [-12.01, -23.257, 27.013], [-12.007, -23.233, 22.303], [-6.4, -28.676, 25.879], [-6.408, -28.682, 23.452], [-6.388, -26.502, 27.023], [-6.4, -26.518, 22.298], [-8.266, -25.414, 25.87], [-8.27, -25.41, 23.439], [-8.262, -23.256, 27.042], [-8.266, -23.256, 22.257], [-10.127, -22.165, 25.873], [-10.119, -22.156, 23.44], [-10.146, -20.01, 27.052], [-10.131, -20.01, 22.247], [-2.626, -28.666, 25.875], [-2.619, -28.666, 23.444], [-2.639, -26.504, 27.039], [-2.646, -26.516, 22.249], [-4.507, -25.427, 25.863], [-4.507, -25.434, 23.43], [-4.503, -23.262, 27.024], [-4.51, -23.271, 22.259], [-6.385, -22.191, 25.869], [-6.384, -22.204, 23.438], [-6.375, -20.019, 27.021], [-6.372, -20.024, 22.313], [-8.268, -18.945, 25.886], [-8.269, -18.96, 23.459], [-8.26, -16.764, 27.019], [-8.26, -16.782, 22.34], [-0.778, -25.418, 25.86], [-0.789, -25.414, 23.429], [-0.764, -23.248, 27.007], [-0.772, -23.251, 22.259], [-2.642, -22.168, 25.85], [-2.644, -22.162, 23.415], [-2.632, -20.01, 27.025], [-2.636, -20.0, 22.245], [-4.502, -18.92, 25.868], [-4.492, -18.915, 23.436], [-4.511, -16.764, 27.046], [-4.512, -16.758, 22.255], [-2.647, -15.679, 25.872], [-2.653, -15.676, 23.444], [-2.641, -13.504, 27.009], [-2.646, -13.5, 22.303], [0.257, 0.07, 18.715], [-4.895, -4.832, 18.722], [1.207, -3.183, 18.735], [-3.956, -8.07, 18.74], [2.174, -6.429, 18.722], [-3.002, -11.32, 18.742], [3.096, -9.672, 18.705], [-2.068, -14.579, 18.724], [-4.718, -17.007, 18.118], [-2.372, -2.389, 18.142], [-7.534, -7.255, 18.134], [-1.428, -5.637, 18.151], [-6.588, -10.502, 18.148], [-0.484, -8.878, 18.149], [-5.644, -13.759, 18.127], [0.446, -12.127, 18.14], [-7.095, -17.627, 16.709], [-4.746, -3.029, 16.724], [-9.91, -7.887, 16.728], [-3.807, -6.275, 16.734], [-8.966, -11.122, 16.731], [-2.87, -9.51, 16.745], [-8.024, -14.372, 16.711], [-1.934, -12.763, 16.736], [2.44, -13.33, 16.542], [-6.462, -5.216, 16.538], [-0.368, -3.588, 16.556], [-5.524, -8.459, 16.554], [0.577, -6.832, 16.555], [-4.584, -11.698, 16.558], [1.508, -10.076, 16.542], [-3.643, -14.962, 16.541], [-8.842, -5.842, 15.138], [-2.74, -4.224, 15.155], [-7.9, -9.082, 15.15], [-1.801, -7.466, 15.161], [-6.958, -12.319, 15.148], [-0.873, -10.71, 15.159], [-6.023, -15.578, 15.134], [0.063, -13.962, 15.151], [2.567, -11.532, 14.534], [-2.574, -16.405, 14.535], [-0.24, -1.792, 14.544], [-5.383, -6.664, 14.544], [0.702, -5.033, 14.55], [-4.443, -9.902, 14.554], [1.635, -8.277, 14.539], [-3.514, -13.148, 14.551], [-6.09, -17.362, 11.429], [-3.746, -2.747, 11.429], [-8.903, -7.619, 11.429], [-2.808, -5.995, 11.429], [-7.965, -10.866, 11.429], [-1.871, -9.243, 11.429], [-7.027, -14.114, 11.429], [-0.933, -12.49, 11.429], [2.617, -13.293, 10.814], [-6.29, -5.174, 10.814], [-0.196, -3.55, 10.814], [-5.352, -8.422, 10.814], [0.742, -6.798, 10.814], [-4.415, -11.669, 10.814], [1.679, -10.045, 10.814], [-3.477, -14.917, 10.814], [-9.97, -6.154, 9.425], [-3.876, -4.53, 9.425], [-9.033, -9.402, 9.425], [-2.939, -7.778, 9.425], [-8.095, -12.65, 9.425], [-2.001, -11.026, 9.425], [-7.158, -15.898, 9.425], [-1.064, -14.274, 9.425], [-4.524, -16.945, 9.234], [-2.18, -2.33, 9.234], [-7.337, -7.201, 9.234], [-1.242, -5.578, 9.234], [-6.399, -10.449, 9.234], [-0.305, -8.825, 9.234], [-5.462, -13.697, 9.234], [0.633, -12.073, 9.234], [3.046, -11.43, 7.836], [-2.111, -16.302, 7.836], [0.233, -1.687, 7.836], [-4.924, -6.558, 7.836], [1.171, -4.934, 7.836], [-3.986, -9.806, 7.836], [2.108, -8.182, 7.836], [-3.048, -13.054, 7.836], [-8.4, -5.736, 7.235], [-2.306, -4.112, 7.235], [-7.462, -8.984, 7.235], [-1.368, -7.36, 7.235], [-6.525, -12.232, 7.235], [-0.43, -10.608, 7.235], [-5.587, -15.479, 7.235], [0.507, -13.855, 7.235]]}}], "run_times": ["starting structure from the learned potential PET-MAD (152 atoms): 36 s on 16 vCPUs (Intel Xeon).", "r²SCAN+rVV10 relaxation in our DFT code (152 atoms): 3,071 s on 60 vCPUs (Intel Xeon).", "r²SCAN+rVV10 single point in our DFT code (152 atoms): 255 s on 60 vCPUs (AMD EPYC).", "r²SCAN+rVV10 single points on the whole and its two parts in our DFT code (152 atoms): 255 s on 60 vCPUs (AMD EPYC)."]}